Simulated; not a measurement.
{"formula": "Cu2MoS4", "space_group": "P-42m", "property": "point defect", "of": {"defect": "V on Cu's site"}, "method": {"name": "r²SCAN+rVV10 supercell at one k-point, searched from several starting structures in PBEsol, corrected for its size, and set against HSE06's band edges", "program": "VASP 6.6.1, with our DFT code for the band edges and the permittivity, and pydefect 0.10.1 for the correction", "known_error": "Twenty-nine levels of Ti to Cu, nearly all in tetrahedral semiconductors, were 0.2 eV from measured ones on average, but both in gaps of over 3.5 eV were 0.8 too high; formation energies were 0.5 eV off for Schottky and Frenkel pairs, nearly all in halides, and a like calculation of neutral oxygen vacancies was 0.8 eV off."}, "notes": ["Charges from +4 to −2 were calculated, in a supercell of 56 atoms whose images lie 10.7 Å apart. There, at one mean-value k-point, away from Γ, VASP relaxed 38 defect structures with PBEsol, and then, with r²SCAN+rVV10, the best at each charge that the defect held. A relaxation stops, often at its first step in the second functional, once it is predicted to gain under 4 meV more in the first or 8 meV in the second, and that gain is counted. One that runs out of steps may have up to 50 meV left. The size correction (after Kumagai and Oba) uses a static permittivity of 5.0 to 7.7 by axis.", "The remaining notes are on the crystal's structure and ground state.", "r²SCAN+rVV10 puts Cu's and Ag's filled d levels too high, so such a compound's gap is typically 0.6 to 1.1 eV too narrow, and can close."], "caution": "Some of these results are doubtful; see the notes after them.", "values": {"host_band_gap_eV": 1.83, "stable_charges": [1, 0, -1], "further_charges_may_be_stable": true, "transition_levels": [{"charges": "+1/0", "above_valence_band_eV": 0.48, "below_conduction_band_eV": 1.34}, {"charges": "0/-1", "above_valence_band_eV": 1.81, "below_conduction_band_eV": 0.02}], "formation_energy_with_fermi_level_at_valence_band_top_eV": {"+2": 2.27, "+1": 1.94, "0": 2.42, "-1": 4.23, "-2": 6.92}, "formation_energy_with_fermi_level_in_mid_gap_eV": 2.42, "growth_for_these_energies": {"favours_the_defect": "most", "chemical_potentials_from_elements_at_0_K_eV": {"V": -3.78, "Cu": -0.52}, "in_equilibrium_with": ["the phases into which the crystal would decompose, in its place", "solid CuS from our own calculations", "solid Cu₃VS₄ from the Materials Project"]}, "unpaired_electrons": {"+1": 1, "0": 0, "-1": 1}, "capture_of_a_carrier": {"charge_before": 1, "captures": "electron", "zero_phonon_line_eV": 1.35, "relaxation_energy_eV": 0.03, "mean_phonon_energy_meV": null, "huang_rhys_factor": null, "classical_barrier_to_nonradiative_capture_eV": null, "emission_peak_if_radiative_eV": 1.32, "emission_width_at_300_K_eV": 0.09}}, "structure": {"cell": {"a": 5.36, "c": 5.166}, "sites": [["Cu", "2e", 0.5, 0, 0], ["Mo", "1a", 0, 0, 0], ["S", "4n", 0.2404, 0.2404, 0.2494]], "relaxed_in": "r²SCAN+rVV10", "starting_structure": "a calculated one from the Alexandria database"}, "ground_state": {"method": "r²SCAN+rVV10", "program": "our DFT code", "energy_above_hull_meV_per_atom": 75, "magnetic_order": "none"}, "notes_on_the_results": {"notes": ["Aligned by the mean electrostatic potential, HSE06's valence-band top lies 0.49 eV below r²SCAN+rVV10's, and its conduction-band bottom 0.18 eV above r²SCAN+rVV10's, whose gap is 1.16 eV with the supercell's settings. Unless it is said below, a deep level stays put while those edges move, so its depth changes by that edge's shift.", "At a charge of +1, with one unpaired electron and 63% of the atoms' spin on one V and one Mo, it has 4 S at 2.25 Å and 2 Mo at 2.72 Å, where Cu had 4 S at 2.29 Å and 2 Mo at 2.68 Å. At a charge of 0, it has 4 S at 2.23 Å and 2 Mo at 2.72 Å, where Cu had 4 S at 2.29 Å and 2 Mo at 2.68 Å. At a charge of −1, with one unpaired electron and 46% of the atoms' spin on one V, it has 4 S at 2.25 Å and 2 Mo at 2.71 Å, where Cu had 4 S at 2.29 Å and 2 Mo at 2.68 Å.", "These energies put the crystal 75 meV per atom above its competing phases of other formulas, so it is taken as level with them, which narrows the chemical potentials' range or fixes them.", "At a charge of +1 the defect can capture an electron from the conduction-band bottom, which frees 1.35 eV. The atoms then move, by 0.7 amu^½ Å in mass-weighted distance, and give 0.03 eV to phonons, so the emission peaks at 1.32 eV. They relax too little within the cell for the phonons' energy to be told from noise, but by a classical estimate the band is 0.09 eV wide at half its height at 300 K. As it came, that energy is 43 meV, for a Huang–Rhys factor of 0.7, which is only for information. The two states' parabolas cross 15.2 eV up, which is the classical barrier to capture without light. Any error in HSE06's gap passes into these energies. This isn't the light of a transition within V's own d or f shells, which wasn't calculated. With so little relaxation the barrier can't be told from noise either. In our tests in GaN, this method's emission peaks were 0.15 to 0.9 eV too low.", "Where V has a partly filled d or f shell, its levels are less sure, since r²SCAN misplaces such a shell. At a charge of +2 a state with two unpaired electrons lay lowest in PBEsol, but had some of its charge in a band. So the one that was kept, with no unpaired electrons, may be an excited state, and that charge more stable than it seems. At a charge of −2 a state with two unpaired electrons lay lowest in PBEsol, but had some of its charge in a band. So the one that was kept, with no unpaired electrons, may be an excited state, and that charge more stable than it seems.", "No growth is in equilibrium with so unstable a crystal. Its own atoms' chemical potentials are on average 0.08 eV higher than those that are used, and one element's may be many times that, which would shift the formation energies, but not the levels.", "At a charge of +2 and −2, where it isn't stable, the last carriers may be the band's own, which only so small a cell holds near the defect. The level (+1/0) lies inside r²SCAN's own valence band, and would leave the gap if it moved with that edge to HSE06's. The level (0/−1) lies inside r²SCAN's own conduction band, and would leave the gap if it moved with that edge to HSE06's. The level (0/−1) lies so near the conduction-band bottom that the charge −1 may not be stable. Only the nearest neighbours are listed, so longer bonds may be left out.", "The remaining notes are on the crystal's structure and ground state.", "Another structure of this formula, one built by analogy with a form of Cu₂WS₄, in space group I-42m, lies 7 meV per atom below the crystal."]}, "run_times": {"this_property": ["Our DFT code, r²SCAN single point, 2 runs (7 atoms): 6 s (54 k-points) and 12 s (250 k-points) on 4 vCPUs (AMD EPYC).", "Our DFT code, r²SCAN single point with band energies, 2 runs (7 atoms, 54 k-points): 8 s (bands at 62 k-points) and 10 s (bands at 24 k-points) on 4 vCPUs (AMD EPYC).", "Our DFT code, HSE06 single point with band energies (7 atoms, 108 k-points, bands at 7 k-points): 61 s on 16 vCPUs (AMD EPYC).", "Our DFT code, r²SCAN single point with band energies (7 atoms, 128 k-points, bands at 4 k-points): 7 s on 4 vCPUs (Intel Xeon).", "Our DFT code, r²SCAN DFPT Γ-point phonons, permittivity and Born charges with their ground state (7 atoms, 96 k-points, further k-points of its own for the field's response): 15 s on 16 vCPUs (AMD EPYC).", "pydefect, finite-size charge corrections, 40 runs: 2 to 4 s each on 4 vCPUs (AMD EPYC), summing to 99 s.", "Its runs, timed or not, include those on the perfect crystal, and any on an element, but not those behind its hull of competing phases."]}}